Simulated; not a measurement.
{"material": "amorphous SiO₂/largely crystalline HfO₂ with an oxide layer of 75% Tb and 25% P", "family": "dipole layers between amorphous silica and largely crystalline hafnia", "design": {"dopant": "Tb", "codopant": "P", "share": 25}, "added_cations_1e14_per_cm2": {"P": 1.81, "Tb": 5.44}, "method": "Learned potentials made this structure. NEP89 quenched the two films, and PET-MAD relaxed them, and then, with every mass set to 25 u, melted the middle of the stack at 5000 K, held it at 3200 K for 4.5 ps, cooled it to 1400 K in 9 ps and then to 100 K, and relaxed it. r²SCAN in our DFT code at 500 eV (PAW, Γ point, dipole correction) then relaxed it for up to 12 steps, towards 0.12 eV/Å. Atoms tagged 0 stayed where the potentials put them, and those tagged 2 moved as one body. The undoped stacks' and crystalline oxides' values were calculated beforehand in our DFT code, with the same PAW files. A threshold shift is the vacuum step of a blank, which is the same stack with a layer of HfO₂, less this stack's. The learned potential is poor for open 4f shells, so it melted Y in place of Tb, and only the DFT relaxation tells the two apart. There Tb is trivalent, with its 4f electrons held in the core, so their levels are left out of the gap. In trials with P alone, no chain of bonds joined the silica to the hafnia in 3 of 16 cells. The shift of such a cell is that of two separate faces with the oxide between them, and not of a bonded gate stack.", "check_against_measurements": "This method missed its check: for six elements, differences between mean shifts were 0.32 V off, where 0.25 was allowed and predicting no change gives 0.44. That supports a large change's direction, and not its size. The other quantities are unchecked. No measured shift was compared for P. No measured shift was compared for Tb.", "limits": "There is no silicon channel, gate metal or fixed charge, and the layer was put at the interface by hand. The potentials have no explicit long-range electrostatics. PET-MAD's energies favour large dipoles more than r²SCAN's do, so it probably exaggerates differences between layers. The slab's free faces can set its gap. The melt's height is fixed by an assumed volume for each oxide, which the added thickness mostly repeats.", "note": "This is one small glass. Its step scatters from glass to glass by 0.6 to 1.2 V, depending on the layer, so only the mean of many is a prediction. A state's shares are as our DFT code divides it among the atoms, and another division would give other shares.", "caution": "Some of these results are doubtful; see the notes after them.", "zero_of_the_shifts": "The blank only adds HfO₂ to HfO₂, which should shift nothing, yet its vacuum step lies 0.26 ± 0.05 V from that of the stack with no layer, for an unknown cause. So the zero of these shifts is unsure by about that much, and those from the blank were mostly more negative than the measured ones.", "threshold_shift_of_all_cells_V": {"mean": -0.314, "standard_error": 0.079, "cells": 126, "mean_from_the_stack_with_no_layer": -0.048}, "r2SCAN": {"vacuum_step_hafnia_less_silica_eV": -0.968, "slab_gap_eV": 4.268, "highest_filled_state_shares": {"O": 0.95, "Si": 0.03, "Hf": 0.0, "P": 0.0, "Tb": 0.02}, "lowest_empty_state_shares": {"O": 0.5, "Si": 0.01, "Hf": 0.37, "P": 0.0, "Tb": 0.12}, "threshold_shift_V": -1.031, "largest_force_left_eV_per_angstrom": 0.113, "dopants": {"P": {"effective_coordination_number": 3.91, "oxygen_bond_angstrom": 1.537, "share_of_its_oxygens_on_Si": 0.38, "share_of_its_oxygens_on_Hf": 0.12}, "Tb": {"effective_coordination_number": 4.51, "oxygen_bond_angstrom": 2.233, "share_of_its_oxygens_on_Si": 0.38, "share_of_its_oxygens_on_Hf": 0.52}}, "Si_O_Si_bridges": 40, "oxygens_on_one_Si": 16, "O_O_bonds": 0}, "HSE06_on_that_structure": {"vacuum_step_hafnia_less_silica_eV": -1.09, "slab_gap_eV": 5.308}, "structure_from_the_learned_potentials": {"cell_angstrom": [10.5, 10.5, 30.0], "elements": "O O O O Si O O Si O O O Si O O Si O O Si O O O O O O O O O O Si O Si O Si O O Si O Si O O O O Si O Si O O Si O O Si Si Si O O Si O O O O O Si Si O Si Si O Si Si Si O O O O O O O O O O O Hf Hf O Hf Hf O O O O O O O O O O O O O Hf O Hf O Hf O O O Hf O O O O Hf O O O O O Hf O Hf O Hf Hf Hf Hf Hf Hf Hf Hf O O O Hf Hf O O Hf O O O Hf O Hf P Tb O O P O O Tb Tb O O O Tb O O O O O O O Tb Tb", "tags": "1011110101001111001100110100100110001000100101010101011100000001010010011121111122212121112221212222221212111222111122121121111121221222222211121111111111111111111111", "positions_angstrom": [[0.927, 1.746, 10.228], [8.316, 8.392, 5.677], [6.287, 3.65, 10.592], [0.202, 9.332, 16.087], [10.055, 8.416, 17.246], [0.26, 1.876, 15.4], [6.318, 6.711, 5.498], [5.643, 2.249, 11.055], [1.421, 1.264, 5.752], [6.299, 0.773, 10.673], [6.534, 1.057, 6.177], [5.37, 5.598, 6.19], [4.105, 9.651, 10.46], [4.277, 5.21, 9.932], [0.422, 9.483, 14.473], [2.324, 2.62, 13.71], [9.181, 1.003, 5.818], [1.27, 0.757, 9.049], [9.553, 3.624, 10.032], [1.505, 4.109, 11.1], [0.269, 9.429, 5.953], [5.67, 9.144, 5.985], [1.6, 0.071, 14.213], [3.179, 7.507, 9.226], [2.613, 5.385, 7.793], [6.572, 6.374, 10.398], [7.86, 4.992, 8.354], [8.038, 2.604, 7.535], [5.636, 5.155, 10.852], [3.978, 0.631, 5.953], [2.709, 4.539, 6.409], [9.153, 6.223, 10.265], [2.761, 8.742, 10.216], [3.137, 3.019, 6.706], [5.168, 0.045, 8.25], [8.206, 8.943, 8.577], [1.57, 9.732, 9.699], [0.126, 0.5, 6.336], [1.202, 4.577, 5.817], [2.591, 0.856, 8.122], [6.736, 5.13, 16.188], [9.595, 8.329, 7.999], [6.825, 8.054, 6.26], [2.353, 8.132, 11.686], [2.78, 1.459, 6.621], [4.282, 1.874, 10.189], [8.992, 4.563, 6.015], [7.946, 7.136, 10.841], [10.44, 6.802, 6.024], [0.306, 8.792, 18.613], [10.389, 5.257, 6.498], [7.28, 7.682, 18.187], [3.793, 6.082, 8.634], [5.934, 7.794, 17.335], [10.116, 2.71, 12.383], [0.285, 3.075, 10.98], [3.939, 5.173, 5.521], [8.042, 10.459, 8.012], [7.034, 8.044, 7.889], [0.086, 0.824, 7.948], [4.993, 6.322, 7.591], [9.786, 8.22, 6.383], [7.77, 4.099, 7.005], [8.057, 8.654, 10.171], [9.235, 4.966, 9.224], [4.899, 0.375, 9.794], [6.305, 4.276, 6.346], [5.329, 0.082, 6.628], [1.782, 1.587, 14.783], [7.97, 1.132, 6.9], [10.423, 5.112, 8.132], [2.421, 6.136, 13.219], [7.284, 3.363, 13.749], [9.14, 3.343, 16.654], [5.749, 7.09, 24.447], [7.932, 6.176, 18.449], [2.973, 4.608, 18.01], [9.633, 3.578, 20.892], [4.605, 0.196, 20.916], [1.887, 6.589, 19.862], [8.511, 1.838, 22.685], [1.791, 8.835, 24.074], [4.378, 0.086, 22.974], [7.091, 3.284, 20.194], [9.625, 3.588, 22.974], [4.652, 8.196, 15.814], [5.789, 5.333, 22.491], [4.212, 10.052, 16.099], [5.277, 2.77, 15.129], [4.437, 7.011, 20.804], [8.19, 7.084, 24.5], [2.939, 0.086, 24.498], [3.262, 5.336, 22.686], [8.445, 8.572, 17.448], [0.498, 7.088, 24.446], [0.171, 4.716, 18.301], [5.749, 3.586, 24.449], [0.541, 8.834, 22.489], [2.939, 3.586, 24.502], [1.79, 5.336, 24.074], [8.19, 0.085, 24.498], [7.043, 8.835, 24.075], [7.036, 0.689, 19.806], [1.791, 1.834, 24.074], [1.829, 10.203, 20.556], [0.539, 5.336, 22.488], [3.997, 9.438, 18.716], [0.968, 8.397, 20.387], [4.447, 3.594, 20.902], [3.262, 1.837, 22.685], [8.513, 8.835, 22.685], [8.51, 5.337, 22.684], [0.325, 5.114, 20.282], [2.027, 1.635, 18.587], [2.543, 1.778, 16.223], [1.845, 3.833, 20.437], [8.19, 3.587, 24.501], [5.789, 1.828, 22.492], [1.68, 5.813, 16.999], [0.539, 1.827, 22.49], [3.589, 0.622, 17.652], [9.791, 0.391, 20.895], [7.042, 1.834, 24.076], [8.58, 1.838, 20.147], [5.518, 1.92, 20.249], [3.466, 5.116, 19.94], [1.084, 1.478, 20.361], [8.747, 5.236, 16.741], [4.376, 3.587, 22.978], [0.648, 2.784, 17.244], [2.939, 7.085, 24.499], [5.79, 8.834, 22.491], [6.881, 8.058, 19.732], [9.628, 0.087, 22.972], [7.042, 5.336, 24.076], [3.262, 8.836, 22.684], [0.499, 3.588, 24.444], [4.377, 7.088, 22.975], [5.749, 0.087, 24.447], [0.498, 0.086, 24.446], [10.079, 1.911, 18.834], [5.103, 8.851, 20.207], [8.93, 5.434, 14.748], [9.627, 7.086, 22.972], [2.45, 7.642, 13.188], [7.462, 9.343, 13.45], [6.304, 7.924, 14.605], [5.267, 5.138, 18.953], [6.159, 2.327, 13.981], [9.482, 9.684, 13.821], [1.119, 8.1, 13.871], [6.905, 5.819, 14.024], [5.02, 4.036, 17.073], [7.855, 7.349, 12.429], [4.89, 2.034, 18.271], [10.339, 6.852, 16.85], [3.02, 4.192, 12.511], [9.959, 7.011, 20.842], [1.141, 4.362, 15.883], [5.228, 2.384, 12.644], [3.67, 8.232, 13.85], [6.716, 0.911, 14.012], [5.228, 5.225, 12.411], [3.222, 6.848, 16.304], [6.779, 5.455, 20.367], [9.527, 3.335, 14.28]]}, "structure_after_r2SCAN": {"cell_angstrom": [10.5, 10.5, 30.0], "elements": "O O O O Si O O Si O O O Si O O Si O O Si O O O O O O O O O O Si O Si O Si O O Si O Si O O O O Si O Si O O Si O O Si Si Si O O Si O O O O O Si Si O Si Si O Si Si Si O O O O O O O O O O O Hf Hf O Hf Hf O O O O O O O O O O O O O Hf O Hf O Hf O O O Hf O O O O Hf O O O O O Hf O Hf O Hf Hf Hf Hf Hf Hf Hf Hf O O O Hf Hf O O Hf O O O Hf O Hf P Tb O O P O O Tb Tb O O O Tb O O O O O O O Tb Tb", "tags": "1011110101001111001100110100100110001000100101010101011100000001010010011121111122212121112221212222221212111222111122121121111121221222222211121111111111111111111111", "positions_angstrom": [[0.956, 1.764, 10.211], [8.316, 8.392, 5.677], [6.294, 3.675, 10.521], [0.102, 9.493, 15.861], [9.965, 8.601, 17.04], [0.189, 1.987, 15.246], [6.318, 6.711, 5.498], [5.623, 2.288, 10.996], [1.421, 1.264, 5.752], [6.253, 0.772, 10.701], [6.534, 1.057, 6.177], [5.37, 5.598, 6.19], [4.052, 9.68, 10.444], [4.264, 5.212, 9.93], [0.329, 9.593, 14.253], [2.24, 2.717, 13.541], [9.181, 1.003, 5.818], [1.27, 0.757, 9.049], [9.509, 3.593, 9.986], [1.413, 4.182, 11.02], [0.269, 9.429, 5.953], [5.67, 9.144, 5.985], [1.506, 0.178, 13.986], [3.199, 7.525, 9.18], [2.613, 5.385, 7.793], [6.58, 6.398, 10.336], [7.86, 4.992, 8.354], [8.038, 2.604, 7.535], [5.654, 5.18, 10.812], [3.978, 0.631, 5.953], [2.709, 4.539, 6.409], [9.158, 6.222, 10.266], [2.733, 8.745, 10.158], [3.137, 3.019, 6.706], [5.168, 0.045, 8.25], [8.206, 8.943, 8.577], [1.537, 9.723, 9.651], [0.126, 0.5, 6.336], [1.202, 4.577, 5.817], [2.591, 0.856, 8.122], [6.71, 5.291, 16.084], [9.595, 8.329, 7.999], [6.825, 8.054, 6.26], [2.259, 8.095, 11.572], [2.78, 1.459, 6.621], [4.284, 1.914, 10.1], [8.992, 4.563, 6.015], [7.951, 7.15, 10.813], [10.44, 6.802, 6.024], [0.184, 9.046, 18.401], [10.389, 5.257, 6.498], [7.204, 7.869, 17.983], [3.793, 6.082, 8.634], [5.856, 7.94, 17.134], [10.076, 2.664, 12.309], [0.256, 3.076, 10.935], [3.939, 5.173, 5.521], [8.042, 10.459, 8.012], [7.034, 8.044, 7.889], [0.086, 0.824, 7.948], [4.993, 6.322, 7.591], [9.786, 8.22, 6.383], [7.77, 4.099, 7.005], [8.057, 8.677, 10.166], [9.235, 4.966, 9.224], [4.868, 0.389, 9.781], [6.305, 4.276, 6.346], [5.329, 0.082, 6.628], [1.688, 1.676, 14.599], [7.97, 1.132, 6.9], [10.423, 5.112, 8.132], [2.373, 6.193, 13.188], [7.259, 3.5, 13.622], [9.095, 3.496, 16.489], [5.651, 7.317, 24.226], [7.885, 6.385, 18.286], [2.885, 4.803, 17.837], [9.512, 3.842, 20.668], [4.516, 0.423, 20.688], [1.786, 6.828, 19.641], [8.413, 2.066, 22.464], [1.693, 9.063, 23.853], [4.28, 0.314, 22.754], [7.008, 3.494, 19.981], [9.527, 3.816, 22.753], [4.586, 8.384, 15.632], [5.692, 5.56, 22.27], [4.19, 10.248, 15.894], [5.244, 2.939, 15.004], [4.344, 7.241, 20.595], [8.093, 7.312, 24.279], [2.841, 0.313, 24.277], [3.164, 5.564, 22.465], [8.351, 8.734, 17.19], [0.4, 7.316, 24.225], [0.11, 4.894, 18.083], [5.651, 3.813, 24.228], [0.443, 9.062, 22.268], [2.841, 3.813, 24.281], [1.693, 5.563, 23.853], [8.092, 0.313, 24.277], [6.945, 9.062, 23.854], [6.967, 0.906, 19.608], [1.693, 2.061, 23.853], [1.756, 10.406, 20.362], [0.441, 5.564, 22.267], [3.902, 9.606, 18.497], [0.851, 8.62, 20.164], [4.352, 3.8, 20.683], [3.164, 2.065, 22.464], [8.415, 9.063, 22.464], [8.413, 5.564, 22.463], [0.235, 5.343, 20.066], [2.004, 1.849, 18.414], [2.467, 1.874, 16.024], [1.756, 4.087, 20.258], [8.092, 3.815, 24.28], [5.691, 2.055, 22.271], [1.623, 5.974, 16.779], [0.441, 2.055, 22.269], [3.544, 0.803, 17.45], [9.713, 0.601, 20.683], [6.944, 2.062, 23.855], [8.506, 2.051, 19.936], [5.443, 2.138, 20.039], [3.39, 5.36, 19.759], [1.026, 1.678, 20.166], [8.724, 5.394, 16.615], [4.278, 3.815, 22.757], [0.611, 2.938, 17.067], [2.841, 7.313, 24.278], [5.692, 9.061, 22.27], [6.806, 8.3, 19.507], [9.53, 0.314, 22.752], [6.944, 5.563, 23.855], [3.164, 9.064, 22.464], [0.401, 3.815, 24.223], [4.279, 7.315, 22.754], [5.651, 0.315, 24.226], [0.4, 0.314, 24.225], [10.043, 2.117, 18.656], [5.02, 9.07, 19.995], [8.901, 5.616, 14.642], [9.53, 7.314, 22.752], [2.365, 7.698, 13.092], [7.372, 9.514, 13.2], [6.22, 8.124, 14.414], [5.195, 5.364, 18.791], [6.135, 2.474, 13.879], [9.411, 9.789, 13.559], [1.023, 8.174, 13.731], [6.847, 5.979, 13.953], [4.938, 4.241, 16.928], [7.846, 7.39, 12.382], [4.834, 2.222, 18.066], [10.297, 7.038, 16.696], [3.002, 4.283, 12.378], [9.852, 7.232, 20.626], [1.072, 4.508, 15.675], [5.173, 2.492, 12.556], [3.57, 8.365, 13.694], [6.68, 1.059, 13.912], [5.238, 5.293, 12.357], [3.192, 6.984, 16.105], [6.755, 5.667, 20.196], [9.525, 3.523, 14.159]]}, "notes_on_the_results": {"known_limit": "Where our DFT code holds a lanthanide's 4f shell in the core, it uses pslibrary's PAW files with an added f projector. That projector was set by agreement with VASP, so a repeat in VASP isn't wholly independent. "}, "run_times": ["melt and quench of 2 cells with the learned potential PET-MAD, 64 runs (166 atoms): 2,420 to 5,360 s each on 4 vCPUs (AMD EPYC, Intel Xeon).", "r²SCAN relaxation in our DFT code, 128 runs (166 atoms): 146 to 1,028 s each on 16 vCPUs (AMD EPYC, Intel Xeon).", "HSE06 single point in our DFT code, 4 runs (166 atoms): 544 to 955 s each on 16 vCPUs (AMD EPYC, Intel Xeon)."]}